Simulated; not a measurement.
{"formula": "YbReO3", "space_group": "Pnma", "property": "altermagnetism and spin splitting", "method": {"name": "r²SCAN", "program": "dft", "known_error": "Its classing of a given order agreed with a second analysis for all 137 antiferromagnets in our tests, and r²SCAN overstated the largest splitting by 40% in the one metal that we set against photoemission (Yang et al., arXiv:2405.12575)."}, "notes": ["The remaining notes are on the crystal's structure and ground state.", "r²SCAN binds trivalent Yb too weakly, by about 0.6 eV for each Yb atom beyond its usual error, and divalent YbCl₂ by 0.4, in our tests against measurement.", "r²SCAN puts ytterbium's filled 4f states too high, so the real gap may be much wider than r²SCAN's.", "With spin–orbit coupling a gap in r²SCAN is usually too narrow, so it needn't be nearer the real one than the gap without.", "The magnetic orders were compared without spin–orbit coupling, which is strong on Re, and can change which is lowest.", "r²SCAN can choose the wrong magnetic order, or give one to a crystal that really has none."], "values": {"is_altermagnet": true, "largest_spin_moment_within_a_sphere_μB": 1.12, "wave_type": "d", "mean_splitting_in_the_top_1_eV_of_filled_states_eV": 0.003, "mean_splitting_in_the_bottom_1_eV_of_empty_states_eV": 0.009, "largest_splitting_in_those_filled_states_eV": 0.029, "is_clearly_below_other_sorts_of_order": true, "best_other_order_less_best_altermagnet_meV_per_magnetic_atom": 25}, "structure": {"cell": {"a": 5.741, "b": 7.708, "c": 5.278}, "sites": [["Yb", "4c", 0.0707, 0.25, 0.472], ["Re", "4a", 0, 0, 0], ["O", "4c", 0.4616, 0.25, 0.6132], ["O", "8d", 0.2, 0.5543, 0.6897]], "relaxed_in": "r²SCAN", "starting_structure": "a calculated one from the Open Quantum Materials Database"}, "ground_state": {"method": "r²SCAN", "program": "dft", "energy_above_hull_meV_per_atom": 207, "magnetic_order": "antiferromagnetic"}, "notes_on_the_results": {"notes": ["In the calculated order, spins are opposed in all of the Re–Re pairs at 3.85 Å and in all at 3.90 Å. The real crystal's pattern can be another.", "It is an altermagnet, of d-wave type. No translation or inversion takes one spin's atoms to the other's, but a twofold screw rotation does. So the two spins' bands are split, with a sign that changes across two surfaces through Γ. Of the orders that were searched, the best that isn't an altermagnet lies 25 meV per Re higher. That compares the best order of each sort on the structure and k-points of the search's rougher runs, and so leaves out what each gains by relaxing. An order that alternates from cell to cell is no altermagnet. For each of the 7 distinct ways to double the cell, the one that is most like this order was also run, with no atom moved from this order's own relaxed structure. The lowest of those, which alternates across the (010) planes, lies 30 meV per Re higher. The energy that is given for the best other order counts the lowest of the doubled cells too.", "The splittings leave out spin–orbit coupling, and are between each band and the same band of the other spin at its k-point. A mean splitting is over a mesh of 1,009 k-points that is skewed to keep off the planes where symmetry allows no splitting. The largest splitting found in the top 1 eV of the filled states is 0.029 eV, between −0.34 and −0.31 eV from the valence top, at a point near k = (0.01, 0.32, 0.29). Bands are paired in order of energy, which understates a splitting where they cross. Here k is in the reciprocal axes of the conventional cell. Spin–orbit coupling can quench or turn the moments of Re, so the real order is unsure."]}, "run_times": {"this_property": ["r²SCAN single point with band energies, 2 runs (20 atoms, 180 k-points, bands at 252 k-points, spin-polarised): 31 to 36 s each on 16 vCPUs (Intel Xeon).", "r²SCAN single point, 8 runs (spin-polarised): from 20 s (20 atoms, 128 k-points) to 62 s (40 atoms, 64 k-points) on 16 vCPUs (Intel Xeon), summing to 6.6 min.", "Together these used 2.1 vCPU-hours."]}}